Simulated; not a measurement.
{"formula": "AgNiPuO6", "space_group": "P-31c", "property": "magnetic ground state among collinear orders", "method": {"name": "r²SCAN+U (U = 2.4 eV on Ni and 1 eV on Pu)", "program": "dft", "known_error": "On oxides and halides with a U in our tests, it told rightly whether a magnet has a net moment or is an antiferromagnet in 158 of 184, missed measured ordered moments by 0.3 μB on average, and gave an order to 10 of 11 that really have none."}, "notes": ["The moments are spins alone, and a site's is that within a sphere whose radius is about 0.4 of its atom's shortest bond.", "The values with spin–orbit coupling rest on a further run, with no atom moved and the spins started along c. All the others leave it out. A small change in an actinide's spin doesn't show that the coupling matters little.", "Moments that are too large can reverse the polarisation's sign, as they do in iron.", "The moments on plutonium are the spins alone, without the orbital moment, which opposes the spin and is usually as large or larger. The real moments on plutonium, and their order, may be quite different, or they may vanish."], "caution": "Some of these results are doubtful; see the notes after them.", "values": {"magnetic_order": "ferrimagnetic", "kind_of_order_is_decided_in_this_method": true, "net_moment_μB_per_formula_unit": 0.98, "magnetisation_T": 0.11, "site_moments_μB": {"Ag": 0.57, "Ni": -1.45, "Pu": 1.29, "O": 0.06}, "spin_polarisation_at_fermi_level_percent": -16, "with_spin_orbit": {"sizes_of_spin_moments_μB": {"Ag": 0.55, "Ni": 1.45, "Pu": 1.17}, "net_spin_moment_μB_per_formula_unit": 0.86}, "without_it_on_the_same_k_points": {"sizes_of_spin_moments_μB": {"Ag": 0.57, "Ni": 1.45, "Pu": 1.29}, "net_spin_moment_μB_per_formula_unit": 0.98}, "list_of_orders": [{"order": "the ground state's order (spins opposed in all of the Ni–Pu pairs at 2.99 Å and all of the Ag–Ni pairs at 3.80 Å)", "energy_meV_per_magnetic_atom": -7.2}, {"order": "spins opposed in half of the Ni–Pu pairs at 2.99 Å and all of the Ag–Ni pairs at 3.80 Å", "energy_meV_per_magnetic_atom": -3.8}, {"order": "Ag opposed to Ni and Pu (spins opposed in none of the Ni–Pu pairs at 2.99 Å and all of the Ag–Ni pairs at 3.80 Å)", "energy_meV_per_magnetic_atom": 0}]}, "structure": {"cell": {"a": 5.175, "c": 9.349}, "sites": [["Ag", "2b", 0, 0, 0], ["Ni", "2c", "1/3", "2/3", 0.25], ["Pu", "2d", "2/3", "1/3", 0.25], ["O", "12i", 0.0012, 0.3481, 0.6349]], "relaxed_in": "r²SCAN+U (U = 2.4 eV on Ni and 1 eV on Pu)", "starting_structure": "a calculated one from the Alexandria database"}, "ground_state": {"method": "r²SCAN+U", "program": "dft", "energy_above_hull_meV_per_atom": 220}, "notes_on_the_results": {"notes": ["By their coarse meshes of k-points, the list's energies can be several meV off.", "The polarisation is averaged over about 0.1 eV, and is negative since it favours the minority spin.", "Spins are opposed in all of the Ni–Pu pairs at 2.99 Å and in all of the Ag–Ni pairs at 3.79 Å.", "This is the lowest state found from 23 collinear starts. The list's distances and energies, per Ag or Ni or Pu atom, are from rougher runs with fewer k-points, on the structure relaxed from parallel spins. With the two compared states relaxed and with the full k-points, this state lies 14.7 meV per Ag or Ni or Pu atom below the state that parallel spins led to. Some spins of a parallel start turned over by themselves, so there is no relaxed parallel state to compare with. The list leaves out further states, from +10.0 up.", "The electrons with a U may settle in several states, and this is the lowest that a search found in this cell.", "The majority spin has a gap of 1.14 eV, with the Fermi level within 0.05 eV of its lower edge.", "The crystal comes out as a metal with its U, which suits insulators: a U favours moments, and an order of charges or orbitals that would open a gap can be missed.", "Spin–orbit coupling takes the ground state's density of states at the Fermi level from 0.13 to 0.17 per eV per atom."]}}